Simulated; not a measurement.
{"formula": "BiFe2SnO6", "space_group": "P1", "property": "refractive index and optical absorption", "method": {"name": "r²SCAN+U by independent particles, moved to HSE06's gap, without excitons, local fields, phonons or spin–orbit coupling", "program": "dft", "known_error": "We have no test on magnets, and in our tests on 54 other crystals with direct gaps over 1.2 eV, it missed the refractive index measured below the gap by 3% on average."}, "notes": ["In a magnet one shift for all transitions is crude, and those within an ion's own shell, which colour many such crystals, are missing. If p, d or f levels of Bi form a band edge, spin–orbit coupling mixes them, which can brighten a weak or forbidden transition, though not one that parity forbids, and can shrink the spread between polarisations.", "The onsets share the error of HSE06's gap. In our tests on 44 magnetic insulators of 3d metals, HSE06 missed the measured gap, mostly an edge of absorption, by 0.7 eV on average, and was usually too wide.", "Coordinates of k are in the reciprocal axes of the conventional cell.", "The remaining notes are on the crystal's structure and ground state.", "In our tests on oxides, the gap in r²SCAN with a U missed measured ones by 0.5 eV on average, and was about as often too wide as too narrow.", "r²SCAN+U can choose the wrong magnetic order, or give one to a crystal that really has none."], "structure": {"cell": {"a": 5.4, "b": 5.399, "c": 5.748, "alpha": 91.05, "beta": 117.03, "gamma": 119.78}, "sites": [["Bi", "1a", 0, 0, 0], ["Fe", "1a", 0.5465, 0.2703, 0.8335], ["Fe", "1a", 0.564, 0.7837, 0.3548], ["Sn", "1a", 0.9659, 0.4855, 0.4596], ["O", "1a", 0.0511, 0.1856, 0.6374], ["O", "1a", 0.0881, 0.4507, 0.1671], ["O", "1a", 0.4418, 0.8814, 0.6422], ["O", "1a", 0.5147, 0.0705, 0.1699], ["O", "1a", 0.7046, 0.6319, 0.158], ["O", "1a", 0.7516, 0.5787, 0.6364]], "relaxed_in": "r²SCAN+U (U = 2.5 eV on Fe)", "starting_structure": "a calculated one from the Alexandria database"}, "values": {"refractive_index_at_long_wavelengths": 2.28, "electronic_permittivity": 5.22, "refractive_index_at_589_nm": 2.41, "refractive_index_at_589_nm_by_polarisation": {"nearly perpendicular to the ab plane": 2.36, "at 37° from a": 2.42, "at 8° from b": 2.43}, "birefringence_at_long_wavelengths": 0.062, "birefringence_at_589_nm": 0.069, "abbe_number": null, "onset_of_direct_absorption_at_1_per_μm_eV": 3.06, "onset_above_band_gap_eV": 1.48, "onset_of_direct_absorption_at_10_per_μm_eV": 3.32, "direct_absorption_at_589_nm_per_μm": 0, "efficiency_of_an_ideal_solar_cell_0.5_μm_thick_by_direct_absorption_percent": 3.0}, "ground_state": {"method": "r²SCAN+U", "program": "dft", "energy_above_hull_meV_per_atom": 85, "magnetic_order": "ferrimagnetic"}, "notes_on_the_results": {"notes": ["Every transition is moved up by 0.69 eV, which makes the least direct gap 2.51 eV, as in HSE06. The band gap in HSE06 is 1.59 eV, and without a phonon or the flip of a spin nothing is absorbed between the two.", "The transition across r²SCAN+U's least direct gap, at the zone-boundary point k = (0, 0, 0.5), is weak: its Kane energy 2|p|²/m is 0.14 eV, as a mean over polarisations. The first transition at that point whose mean Kane energy is 1 eV or more lies 1.46 eV higher.", "Direct absorption that is under 1 per μm, but can still matter in a thick piece, begins at the least direct gap of 2.51 eV.", "Some polarisation reaches 1 per μm at 3.03 eV, and at 3.15 eV all of them do, a spread of 0.12 eV. The first polarisation lies at 39° from b and the last at 29° from c, 71° apart.", "Up to 10 eV, the mean ε₂, smoothed by 0.1 eV, has a peak of 6.9 at 6.3 eV.", "The mean index rises by 0.1191 from 656 to 486 nm, for an Abbe number of 11.8, which doesn't count, since the crystal absorbs at or near those wavelengths.", "Sunlight (AM1.5G) offers 26.0 mA/cm² above the band gap of 1.59 eV, of which a film 500 nm thick on a mirror, with no reflection at its front, absorbs 2.6 by direct transitions. With only the radiative loss of a perfect absorber with that gap, a film's efficiency would be 3.0%."]}, "run_times": {"this_property": ["HSE06 single point with band energies (10 atoms, 60 k-points, bands at 7 k-points, spin-polarised): 70 s on 16 vCPUs (AMD EPYC).", "PBEsol+U single point, 2 runs (10 atoms, 3×3×3 k-mesh, spin-polarised): 10 to 12 s each on 4 vCPUs (AMD EPYC).", "PBEsol+U search for the lowest filling of the orbitals (10 atoms, 3×3×3 k-mesh, spin-polarised, light settings): 16 s on 4 vCPUs (AMD EPYC).", "HSE06 single point with band energies (10 atoms, 60 k-points, bands at 7 k-points, spin-polarised): 53 s on 16 vCPUs (AMD EPYC).", "r²SCAN+U single point with independent-particle optics (10 atoms, 7×7×7 k-mesh, 88 bands, k·p interpolation between the k-points, spin-polarised): 83 s on 16 vCPUs (AMD EPYC).", "r²SCAN+U single point with independent-particle optics (10 atoms, 7×7×7 k-mesh, 1 k-point for the optics, 25 empty bands, spin-polarised): 94 s on 16 vCPUs (AMD EPYC).", "Together these used 83 vCPU-minutes."]}}